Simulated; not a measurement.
{"film": "amorphous In–Zn oxide (In:Zn = 1:5)", "defect": "an oxygen vacancy", "method": "Plane-wave PAW DFT in VASP 6.6.1, with the potentials In_d, Ga_d_GW, Zn, O and H, at 450 eV, in a periodic amorphous cell of about 72 metal atoms, made self-consistent at the one k-point (¼, ¼, ¼). Each run begins with a rough one in PBEsol, which in a charged cell gives a BRMIX warning, as it starts from neutral atoms. Every run is a single point at a structure that r²SCAN relaxed in our DFT code, in a cell that a learned potential had quenched. A defect's structure is a minimum from a search about one site. It needn't be the lowest there, nor its charge the stable one. The cell has one defect for about 100 O, and a uniform background cancels any charge. Its O are matched to the perfect film's by the least movement, which also names any vacant site, and a distance from the defect is from the nearest of that site and its H. r²SCAN and LAK are meta-GGAs, and HSE06 is a screened hybrid. A quadrupole coupling, as NMR sees it, is C_Q = eQV_zz/h, where V_zz is the largest principal value in size of the electric field gradient at the nucleus, with the atoms at rest and no spin. η is that tensor's asymmetry, from 0 to 1, and near 1 the sign of C_Q means little. Q is 2.85783 for ²H, −25.58 for ¹⁷O, 772 for ¹¹⁵In, 107 for ⁷¹Ga and 122 for ⁶⁷Zn, in mb (Pyykkö, Mol. Phys. 116, 1328, 2018), the last good to 8%. The cores are frozen, so their polarisation is left out. The atoms described are any H, any hydroxyl's O, the nearest metal to any H on metal and, where electrons are trapped, the nearby metal or pair of metals whose spheres gain most s electrons in r²SCAN. Beside an H, those must also match the metals that hold the electrons in our DFT code. If that leaves no O or no metal, the most changed one is added, which is that within 4 Å whose 1s level the defect moves most, up or down. In, Ga and Zn count as bonded to O within 2.65, 2.35 and 2.5 Å, and to H within 2.45, 2.2 and 2.25, and H to O within 1.3.", "film's_making": "The film is modelled by 6 cubic, periodic and stoichiometric cells of 150 atoms, with no surface and no hydrogen of their own. A learned potential cooled each from a melt, at 30 K/ps from 1,900 to 700 K, at no pressure. Most compositions were cooled more slowly, but those like this one then tend to crystallise. 2 more of this film's cells were dropped for beginning to crystallise. r²SCAN relaxed the cells to zero pressure, though a cube keeps a shear stress of about 1 GPa, and aged them: it put a vacancy (neutral, and +2) or a proton at each O, or a hydride beside each metal atom, relaxed, undid that and relaxed again, and kept any form that was over 0.04 eV lower with no O–O or metal–metal bond. A wider search can still find lower ones. A sputtered or ALD film isn't made so, and its structure may differ.", "known_errors": "Against PySCF's r²SCAN with all electrons in 11 small molecules, the gradients at In, Ga and Zn were on average 10 to 12% too small with the usual potentials, and 2 to 4% with semicore ones, which free the next s and p shells. With either they were about 4% too small at O, and 3% too large at H. In four cells of amorphous InGaZnO₄, semicore potentials raised In's by 10%, Ga's by 9% and Zn's by 4%. No value here is corrected for that. In five defects' cells with the usual potentials, a cutoff of 600 eV or four k-points moved an element's in r²SCAN by under 1% on average. No larger cell was tried, and no second code has repeated a film.", "lab_check": "Against seven measured couplings of Zn, Ga and O in crystalline oxides and hydroxides, r²SCAN's median miss was 20%, which misses our bar of 15%, LAK's 20% and HSE06's 18%. r²SCAN's were 20 to 26% too small at three Ga, 43% at the one Zn, and up to 17% too large at three O. With semicore potentials, which we tried afterwards, its median miss was 18%. We found none at In or H, or in a film.", "series": "Quadrupole couplings: oxygen vacancies in amorphous In–Zn oxide (In:Zn = 1:5)", "cell": {"name": "cell 5, site 81", "atoms_with_no_defect": "In12 Zn60 O78", "side_Å": 12.18, "film's_density_g/cm³": 5.92}, "charge": "0", "metals_about_the_vacant_site_in_the_perfect_film": "Zn4", "atoms_within_4_Å_of_the_defect_or_described_below,_by_their_numbers_in_this_cell,_xyz_in_Å": "the vacant site: 0.00 0.00 0.00; Zn 12: -0.39 -1.59 -0.35; Zn 63: 0.99 1.05 -1.08; Zn 21: -0.21 0.15 1.91; Zn 35: -1.89 0.80 -0.35; O 136: -2.20 0.16 1.63; O 99: 0.66 1.91 1.90; O 81: -1.80 -0.11 -2.16; O 106: -0.05 -2.45 1.46; O 120: 0.13 -2.14 -2.21; O 132: 2.71 0.25 -1.58; Zn 64: 0.01 3.15 0.54; Zn 53: 2.03 -1.62 -1.87; O 83: -1.73 2.76 -0.27; Zn 18: 1.87 -2.17 1.56; Zn 26: -0.09 -0.48 -3.29; O 137: -2.26 -2.47 -0.33; O 117: 0.49 1.50 -2.99; O 115: 1.34 3.04 -0.87; Zn 58: 2.53 1.28 2.01; Zn 51: -2.62 -1.88 1.52; O 76: 3.02 -0.65 1.88; O 102: 2.40 -2.71 -0.27; O 125: 0.52 -0.66 3.59; Zn 45: 3.82 -0.18 0.02; Zn 65: -2.79 -1.77 -2.08", "about_this_form": ["In r²SCAN this form's highest filled level lies over the conduction edge or within 0.3 eV of it, so in a larger cell the band may take its electrons."], "nuclei": [{"nucleus": "¹⁷O of atom 136", "is": "the most changed O within 4 Å", "neighbours_(and_how_many_O_each_metal_has)": "Zn at 2.02 Å (3 O), Zn at 2.05 Å (4 O), Zn at 2.08 Å (4 O), Zn at 2.11 Å (4 O), Zn at 2.17 Å (4 O)", "from_the_defect_Å": 2.75, "in_the_perfect_film": "Zn at 2.02 Å (4 O), Zn at 2.06 Å (4 O), Zn at 2.07 Å (4 O), Zn at 2.11 Å (4 O), Zn at 2.16 Å (5 O)", "moved_from_there_Å": 0.07, "in_the_perfect_film_in_r²SCAN": {"C_Q_MHz": 2.28, "η": 0.54}, "C_Q_MHz": {"r²SCAN": 2.17, "LAK": 2.06, "HSE06": 2.21}, "η": {"r²SCAN": 0.38, "LAK": 0.38, "HSE06": 0.36}}, {"nucleus": "⁶⁷Zn of atom 12", "is": "a metal with a share of the trapped electrons", "neighbours": "O at 2.00, 2.04 and 2.07 Å; nearest metal Zn at 2.82 Å", "from_the_defect_Å": 1.68, "in_the_perfect_film": "O at 1.98, 1.99, 2.00 and 2.03 Å; nearest metal Zn at 2.87 Å", "moved_from_there_Å": 0.33, "s_electrons_gained_in_r²SCAN": 0.04, "in_the_perfect_film_in_r²SCAN": {"C_Q_MHz": 21.4, "η": 0.57}, "C_Q_MHz": {"r²SCAN": 18.3, "LAK": 18.8, "HSE06": 18.8}, "η": {"r²SCAN": 0.94, "LAK": 0.85, "HSE06": 0.89}}], "other_atoms_within_4_Å": {"columns": "the atom (and its neighbours), its distance from the defect in Å, C_Q in MHz in the perfect film in r²SCAN, the same here in r²SCAN, LAK and HSE06, and η here in r²SCAN", "rows": ["Zn 63 (3 O, was 4 O) 1.80 15.2 -9.1 -8.6 -8.8 0.52", "Zn 21 (3 O, was 4 O) 1.93 19.8 24.9 24.9 24.5 0.16", "Zn 35 (4 O, was 5 O) 2.08 11.3 -8.7 -8.7 -8.8 0.48", "O 99 (Zn4) 2.77 -2.28 -2.07 -2.02 -2.14 0.72", "O 81 (Zn4) 2.82 -1.80 2.21 2.13 2.24 0.97", "O 106 (InZn3) 2.85 -0.79 -2.07 -1.88 -2.08 0.57", "O 120 (Zn4) 3.08 -3.44 3.13 3.03 3.24 0.85", "O 132 (Zn4) 3.15 -2.92 -3.05 -2.96 -3.07 0.76", "Zn 64 (4 O) 3.19 13.1 11.5 11.7 12.0 0.56", "Zn 53 (4 O) 3.21 -14.7 -13.8 -14.0 -14.1 0.68", "O 83 (Zn4) 3.27 -2.07 -1.89 -1.83 -1.94 0.96", "Zn 18 (4 O) 3.27 31.0 29.7 30.4 30.0 0.58", "Zn 26 (4 O) 3.33 34.0 33.5 34.3 33.7 0.33", "O 137 (Zn4) 3.36 2.45 2.96 2.80 3.06 0.30", "O 117 (Zn4) 3.38 3.42 3.76 3.61 3.82 0.92", "O 115 (Zn4) 3.43 1.17 -1.61 -1.56 -1.62 0.94", "Zn 58 (4 O) 3.48 -16.3 -15.9 -16.2 -16.5 0.56", "Zn 51 (4 O) 3.57 -18.7 -20.4 -20.7 -21.1 0.46", "O 76 (Zn4) 3.61 2.61 2.51 2.33 2.60 0.52", "O 102 (Zn4) 3.63 -2.57 -2.67 -2.57 -2.74 0.96", "O 125 (InZn3) 3.68 3.06 3.21 3.15 3.29 0.89", "Zn 45 (4 O) 3.82 25.6 25.3 25.8 25.5 0.61", "Zn 65 (4 O) 3.90 12.3 11.6 11.8 11.9 0.95"]}, "run_times": ["r²SCAN ground state, with core levels and field gradients, in VASP, 2 runs (149 to 150 atoms): 380 to 526 s each on 16 vCPUs (AMD EPYC, Intel Xeon).", "LAK ground state, with core levels and field gradients, in VASP (149 atoms): 473 s on 16 vCPUs (Intel Xeon).", "HSE06 ground state, with core levels and field gradients, in VASP (149 atoms): 1,742 s on 16 vCPUs (Intel Xeon)."]}